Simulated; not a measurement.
{"formula": "IrAu2Sn6", "space_group": "Immm", "property": "electric field gradients and quadrupole couplings", "method": {"name": "r²SCAN", "program": "dft", "known_error": "In our tests on 74 crystals, 83 quadrupole couplings of various elements lay typically 10% from the measured ones, and within 25% four times in five, though small ones can be far off."}, "notes": ["Spin–orbit coupling is left out, which can move the gradients at and beside Ir, Au and Sn. In our tests it moved some heavy elements' by next to nothing, and Bi's in Bi₂Se₃ by over half.", "The remaining notes are on the crystal's structure and ground state.", "r²SCAN puts grey tin, the reference for Sn, about 0.1 eV per atom too far below white tin, the metal (against the real difference in Mehl et al., arXiv:2010.07168). So a metal's formation energy can be about 0.1 eV too high for each Sn atom, as our fit to measured intermetallics also finds, with a wide scatter. That changes its energy above the hull only where elemental Sn is a competing phase."], "caution": "Some of these results are doubtful; see the notes after them.", "structure": {"cell": {"a": 4.668, "b": 6.639, "c": 13.852}, "sites": [["Ir", "2a", 0, 0, 0], ["Au", "4i", 0, 0, 0.3367], ["Sn", "4h", 0, 0.2656, 0.5], ["Sn", "8l", 0, 0.2452, 0.1622]], "relaxed_in": "r²SCAN", "starting_structure": "a calculated one from the Alexandria database"}, "values": {"sites": null}, "ground_state": {"method": "r²SCAN", "program": "dft", "energy_above_hull_meV_per_atom": 45, "magnetic_order": "none"}, "notes_on_the_results": {"notes": ["The gradients are for atoms at rest. Vzz is the tensor's principal value of largest size, in 10²¹ V/m², and η its asymmetry. C_Q is the size of eQVzz/h, for ¹⁹⁷Au, which has spin 3/2 and Q = +547 mb (Stone, IAEA, INDC(NDS)-0833, 2021). A site's number counts its element's sites in the structure's order. None is given as a value, since a gradient at Au didn't settle.", "The gradient at Au didn't settle, since its Vzz of about −0.90 changes by 0.28 on a coarser mesh of k-points.", "Vzz at other sites: Ir −1.00, Sn1 −9.51, Sn2 −12.3.", "At another element's site that isn't called unsure, a coarser mesh of k-points may change the gradient by up to a quarter, or by 0.04 × 10²¹ V/m² where it is small."]}, "run_times": {"this_property": ["r²SCAN single point with electric field gradients, 2 runs (9 atoms, 800 eV cutoff): 47 s (960 k-points) and 75 s (2,000 k-points) on 16 vCPUs (AMD EPYC)."]}}